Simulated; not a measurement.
{"property": "capture of carriers at a defect's level", "host": "silicon", "formula": "Si", "space_group": "Fd-3m", "defect": "Ag on a site of Si next to an interstitial H", "symbol": "Ag_Si–H_i", "level": "(+1/0)", "series": ["Capture at the levels of Ag_Si–H_i in silicon", "Capture at the (+1/0) level of Ag_Si in silicon, alone and with a neighbouring defect", "Capture at the (+1/0) level of H_i in silicon, alone and with a neighbouring defect"], "method": "Every value is calculated by DFT, and not measured, in our plane-wave PAW DFT code. Each is under its method's name: the screened hybrid HSE06; DD-r²SCAN, which is r²SCAN with a share of 1/ε∞ = 0.089 of unscreened exact exchange; the middle-range hybrid HISS; or plain r²SCAN, whose gap is too narrow. The cell has 216 sites, on r²SCAN's lattice, with a shifted 2×2×2 k-mesh and smooth cutoffs centred on 480 eV (HSE06 and HISS) and 510 eV (DD-r²SCAN and r²SCAN). Each charge's start came from a search of many sites, shapes and spins in r²SCAN and HSE06, on an earlier build. HSE06 relaxed those starts. To find two states that a downhill path joins, one charge's structure is then given the other charge and relaxed. Each method relaxed both states at those spins, and followed each along the line through the minima, with closed shells kept unpolarised. Lower electronic states were searched for at both minima's structures, and not at the other points. The points take a looser SCF tolerance than the default, which moved a test's energy by under 0.2 meV. Where the carrier leaves its orbital on the defect, the difference of the two curves is extended as a straight line. Levels have Kumagai and Oba's correction (Phys. Rev. B 89, 195205), and count from that method's own band edges. Cross-sections follow Alkauskas, Yan and Van de Walle (Phys. Rev. B 90, 075202), on each method's anharmonic curves. All take HSE06's electron–phonon coupling with the bands within 26 meV of the edge, uncorrected for the cell's charge, and a point charge's Sommerfeld factor at HSE06's harmonic mean mass. That analysis is by our own code. There is no spin–orbit coupling, dispersion term, vibrational entropy or narrowing of the gap by vibrations.", "lab_check": {"result": "This kind missed most of the marks that were set before it was compared with measurements. Only its levels passed. The figures are HSE06's, mostly for Si, Ge and GaN, and no gate oxide or silicon nitride was checked.", "levels": "Passed in HSE06 and DD-r²SCAN, and missed in the other two. 55 of 57 were found, and missed by 0.13 eV on average (10% of the gap), and by up to 0.67. DD-r²SCAN's missed by 0.13, HISS's by 0.18 and r²SCAN's by 0.28. Differences within a host missed by 0.14 eV, which is 90% of their mean size, though those over 0.2 eV had the right sign in 93% of pairs. The only three in oxides (Ga₂O₃ and ZnO) were all about 0.4 eV too shallow (34 to 71% of their depth). HSE06's gaps of GaN and AlN are 8% too narrow, and the other hybrids' 5 to 16% too wide. Oxides' gaps may be further off.", "relaxation_energies": "Missed. 20 were too large by 0.17 eV on average (53% of the measured mean), as an offset and not a factor, and the other hybrids' were larger still. In GaN about 0.07 eV of that comes from how the measured ones are defined. Changes within a host were good to 28%, and those over 0.1 eV had the right sign in 96% of pairs. Ten phonon energies were 37% too low, largely as they leave out the ions beyond the cell.", "light": "Missed. All 16 energies were too low, by 0.45 eV on average (17%; DD-r²SCAN's missed by 12% and HISS's by 11%) and by up to 1.3 in ZnO, though changes over 0.2 eV within a host all had the right sign. Ten widths in GaN were within 11% on average, but their order was unreliable.", "cross_sections": "Missed badly. 30 of 44 got a value. The 16 that release under three times their relaxation energy were off by a median factor of 10, and by up to 10⁵. The other 14 were off by a median factor of about 6,000, and by up to 10¹⁰ or more, nearly all too low, as were all 7 at attractive centres.", "barriers": "Missed. The cross-sections' own had a value for only 11, which missed by 0.02 eV on average, or as much as their size. Of the 16 classical barriers on the curves, 8 were under 0.1 eV, and the rest were 0.12 to 2.3 eV. So a high barrier or a small cross-section here doesn't show that the real capture is slow."}, "known_error": "A random sample, of 69 levels of 25 defects, was repeated in HSE06 in a cell about twice as large, at one k-point. In gaps over 2 eV the levels moved by 0.3% of the gap on average, the relaxation energies by 1.5% of their mean and the barriers by 5% of theirs. In narrower gaps those were 1.3%, 7% and 27%, the last mostly in a few cases. Cross-sections typically moved under twofold, but at worst by over 10⁵ (in Ge). By the later, fuller set of those repeats, about one in nine distances between the minima, and one in seven Huang–Rhys factors, moved by 10% or more. Searching 26 crossings in all coordinates changed their barriers by about 20% of their mean, and lowered 5 by over 0.1 eV. In a small cell, VASP's HSE06 repeated 172 sums of the two relaxation energies to 0.3% of their mean in the wider gaps, and to 0.5% in the narrower. In one more it ended in another electronic state, and was 55% higher. A barrier that rests on an extended curve is rough. Searching 61 defects again, with three times the random moves, found a lower state at 7 of their 183 stable charges (4%).", "definitions": "Q is the mass-weighted distance along the straight line from the higher charge's minimum (x = 0) to the lower's (x = 1). A charge's relaxation energy is its energy at the other's structure above its own minimum. Its phonon energy is from the cell's curvature along Q about that minimum, and its Huang–Rhys factor counts the phonons in its relaxation. A barrier on the curves is the least classical energy at which the two states meet, with the carrier at its band's edge. Tunnelling or a crossing off the line can make a real activation energy far lower, and a repulsive centre's field adds to it. Marcus's is (released − λ)²/4λ, for the mean relaxation energy λ, where the two are within twofold. A capture is inverted if it releases more than the final charge's relaxation energy. Light's energies are vertical ones, between the level and that band's edge. They're given where they lie in the gap and both charges keep the carrier on the defect, and don't show that it glows. A width is at half height, for a Gaussian. It takes one vibration along the line for all those in the cell, and so is narrower than they would give wherever soft and stiff ones both take part. A cross-section is for direct capture by many phonons alone, into one final structure, and is the coefficient over √(3kT/m), with the density-of-states mass. It leaves out capture through excited or hydrogen-like states, other vibrations, Auger capture and light, so a real one can be far larger. The carrier is taken to be in its band, though many oxides trap holes by themselves. A host's atom between the sites, with an empty site beside it, has sometimes just swung aside by about 1 Å, with its bonds whole. A small v is a vacancy.", "notes_with_values_in_HSE06_unless_they_name_another_method": ["Some of these results are doubtful; see the notes after them."], "band_gap_eV": {"HSE06": 1.14, "DD-r²SCAN": 1.15, "HISS": 1.42, "r²SCAN": 0.77}, "level_above_valence_band_eV": {"HSE06": 0.2, "DD-r²SCAN": 0.18, "HISS": 0.28, "r²SCAN": 0.06}, "distance_between_the_minima_u½Å": {"HSE06": 2.17, "DD-r²SCAN": 2.05, "HISS": 2.18, "r²SCAN": 1.81}, "longest_move_of_an_atom_Å": {"HSE06": 0.15, "DD-r²SCAN": 0.14, "HISS": 0.16, "r²SCAN": 0.12}, "states": [{"charge": 1, "net_spin_μB": 1, "structure_in_HSE06": "One H lies between the sites, with 1 Si at 1.48 Å. One Ag lies 0.77 Å from a 4-fold site of Si, with 1 H at 1.94 Å and 3 Si at 2.45 to 2.51 Å. Those two atoms are 1.94 Å apart.", "relaxation_energy_eV": {"HSE06": 0.11, "DD-r²SCAN": 0.1, "HISS": 0.12, "r²SCAN": 0.04}, "phonon_energy_meV": {"HSE06": 14, "DD-r²SCAN": 14, "HISS": 15, "r²SCAN": 14}, "Huang_Rhys_factor": {"HSE06": 7.5, "DD-r²SCAN": 6.8, "HISS": 8.2, "r²SCAN": 2.9}}, {"charge": 0, "net_spin_μB": 2, "structure_in_HSE06": "One H lies between the sites, with 1 Si at 1.48 Å. One Ag lies 0.71 Å from a 4-fold site of Si, with 1 H at 1.91 Å and 3 Si at 2.44 Å. Those two atoms are 1.91 Å apart.", "relaxation_energy_eV": {"HSE06": 0.11, "DD-r²SCAN": 0.1, "HISS": 0.12, "r²SCAN": 0.08}, "phonon_energy_meV": {"HSE06": 14, "DD-r²SCAN": 15, "HISS": 15, "r²SCAN": 15}, "Huang_Rhys_factor": {"HSE06": 7.8, "DD-r²SCAN": 7.2, "HISS": 8.3, "r²SCAN": 5.7}}], "electron_capture": {"reaction": "Ag_Si–H_i(+1) + e⁻ → Ag_Si–H_i(0)", "centre": "attractive", "energy_released_eV": {"HSE06": 0.94, "DD-r²SCAN": 0.97, "HISS": 1.14, "r²SCAN": 0.71}, "barrier_rests_on_an_extended_curve_in": "DD-r²SCAN and r²SCAN", "barrier_on_the_curves_eV": {"HSE06": "not found, as too few points count", "DD-r²SCAN": "over 2.5", "HISS": "over 2.5", "r²SCAN": "1.2 to over 2.5, by where the extension begins"}, "Marcus's_barrier_eV": {"HSE06": 1.61, "DD-r²SCAN": 1.88, "HISS": 2.12}, "emitted_light_eV": {"HSE06": 0.83, "DD-r²SCAN": 0.87, "HISS": 1.02, "r²SCAN": 0.63}, "its_width_at_0_K_eV": {"HSE06": 0.09, "DD-r²SCAN": 0.09, "HISS": 0.1, "r²SCAN": 0.08}, "absorbed_light_that_frees_the_carrier_eV": {"HSE06": 1.05, "DD-r²SCAN": 1.07, "HISS": 1.27, "r²SCAN": 0.75}, "doubts_on_the_cross_section": "An attractive centre often captures much faster through its hydrogen-like states.", "direct_multiphonon_cross_section_at_300_K_cm²": {"DD-r²SCAN": "under 1e-24", "HISS": "under 1e-24"}, "in_HSE06": {"coupling_eV_per_u½Å": 0.0085, "coupling_taken_at": "Ag_Si–H_i(0)", "Sommerfeld_factor_at_300_K": 7.4}}, "hole_capture": {"reaction": "Ag_Si–H_i(0) + h⁺ → Ag_Si–H_i(+1)", "centre": "neutral", "energy_released_eV": {"HSE06": 0.2, "DD-r²SCAN": 0.18, "HISS": 0.28, "r²SCAN": 0.06}, "barrier_rests_on_an_extended_curve_in": "HSE06, DD-r²SCAN, HISS and r²SCAN", "barrier_on_the_curves_eV": {"HSE06": 0.02, "DD-r²SCAN": 0.02, "HISS": 0.05, "r²SCAN": 0.0}, "Marcus's_barrier_eV": {"HSE06": 0.02, "DD-r²SCAN": 0.02, "HISS": 0.05}, "emitted_light_eV": {"HSE06": 0.09, "DD-r²SCAN": 0.08, "HISS": 0.15}, "its_width_at_0_K_eV": {"HISS": 0.1}, "absorbed_light_that_frees_the_carrier_eV": {"HSE06": 0.31, "DD-r²SCAN": 0.28, "HISS": 0.4, "r²SCAN": 0.15}, "direct_multiphonon_cross_section_at_300_K_cm²": {"HSE06": 1.4e-14, "DD-r²SCAN": 1.4e-14, "HISS": 5.6e-15, "r²SCAN": 2.6e-14}, "its_range_among_the_hybrids_in_decades": 0.4, "in_HSE06": {"coupling_eV_per_u½Å": 0.015, "coupling_taken_at": "Ag_Si–H_i(+1)", "Sommerfeld_factor_at_300_K": 1.0, "coefficient_at_300_K_cm³_per_s": 2.2e-07, "cross_section_cm²": {"150 K": 1.3e-14, "450 K": 1.3e-14}, "its_activation_energy_near_300_K_eV": 0.0}}, "agreement_between_methods": {"the_level_lies": {"in the gap's lower half": "HSE06, DD-r²SCAN, HISS and r²SCAN"}, "the_lower_barrier_on_the_curves_is": {"the hole's": "DD-r²SCAN and HISS"}, "the_electron's_capture_is": {"inverted": "HSE06, DD-r²SCAN, HISS and r²SCAN"}, "the_hole's_capture_is": {"inverted": "HSE06, DD-r²SCAN, HISS and r²SCAN"}, "range_of_λ_among_the_hybrids_as_percent_of_its_mean": 21}, "atoms_in_HSE06": {"orbital_that_takes_the_carrier": "By Löwdin's projections at x = 0.5 and one k-point, which can make like atoms differ, it has 35% on Si4 (mostly p), 9% on Si3 (mostly p) and 6% on Ag1 (mostly d), and 13% on the half of the atoms that is furthest from the defect.", "bonds_and_near_distances_that_change_most_Å_from_+1_to_0": ["Si4–Ag1 2.505 → 2.437", "H1–Ag1 1.939 → 1.908", "Si12–Si10 2.382 → 2.356", "Si13–Si11 2.381 → 2.356", "Si3–Si8 2.354 → 2.330", "Si9–Si2 2.353 → 2.330"], "columns": "atom | place at x = 0, in Å from the defect's middle | move to x = 1, in Å | moments at x = 0 and 1, in μB", "nearest_atoms": ["Ag1 | 0.61 0.53 0.54 | -0.14 0.04 0.04 | 0.15 0.31", "H1 | -0.61 -0.53 -0.54 | -0.03 0.00 0.00 | 0.01 0.01", "Si1 | -1.48 -1.38 -1.38 | -0.01 0.00 0.00 | 0.01 0.01", "Si2 | 1.54 -1.36 1.77 | 0.02 0.05 -0.11 | 0.21 0.26", "Si3 | 1.54 1.77 -1.36 | 0.02 -0.10 0.04 | 0.21 0.26", "Si4 | -1.35 1.64 1.64 | -0.07 0.02 0.02 | -0.04 0.26", "Si5 | 0.04 -2.63 -2.63 | 0.01 0.01 0.01 | 0.00 0.01", "Si6 | -2.73 0.15 -2.63 | 0.00 0.00 0.00 | 0.00 0.01", "Si7 | -2.73 -2.63 0.15 | 0.00 0.00 0.00 | 0.00 0.01", "Si8 | 2.76 0.15 -2.56 | 0.04 0.00 -0.02 | 0.02 0.04", "Si9 | 2.76 -2.56 0.15 | 0.04 -0.02 0.00 | 0.02 0.04", "Si10 | -2.65 0.13 2.87 | -0.04 0.02 0.03 | 0.00 0.04", "Si11 | -2.65 2.87 0.12 | -0.04 0.03 0.03 | 0.00 0.04", "Si12 | -4.02 1.52 4.23 | -0.03 0.00 0.02 | -0.01 0.03", "Si13 | -4.02 4.24 1.52 | -0.03 0.02 0.00 | -0.01 0.03"]}, "curves_in_HSE06": {"columns": "x | Q in u½Å | the cell's energy in eV above its own minimum, of Ag_Si–H_i(+1) | of Ag_Si–H_i(0). Brackets mark a point that the curve leaves out, as one charge's electrons are changing their state there or before it, and a dash one that wasn't obtained.", "points": ["-4.61 | -10.03 | 2.580 | (3.195)", "-3.39 | -7.36 | 1.397 | 1.990", "-2.25 | -4.90 | 0.609 | 1.116", "-1.13 | -2.45 | 0.149 | 0.489", "0.00 | 0.00 | 0.000 | 0.111", "0.25 | 0.54 | 0.007 | 0.063", "0.50 | 1.09 | 0.027 | 0.028", "0.75 | 1.63 | 0.060 | 0.007", "1.00 | 2.17 | 0.106 | 0.000", "2.12 | 4.60 | (0.194) | 0.143", "3.28 | 7.14 | – | 0.604", "4.46 | 9.70 | – | 1.404", "5.69 | 12.37 | – | 2.606"]}, "host_crystal": {"primitive_cell_Å": ["0.0000 2.7221 -2.7221", "-2.7221 -2.7221 0.0000", "0.0000 2.7221 2.7221"], "supercell_matrix": [[-3, -6, -3], [-3, 0, 3], [-3, 0, -3]], "nearest_image_Å": 16.3, "means_over_directions_in_HSE06": {"optical_permittivity": 11.22, "static_permittivity": 11.2}, "masses_of_one_band_and_valley_in_HSE06": {"electron": {"density_of_states": 0.32, "harmonic_mean": 0.26}, "hole": {"density_of_states": 0.57, "harmonic_mean": 0.22}}}, "notes_on_the_results": {"notes_with_values_in_HSE06_unless_they_name_another_method": ["Ag_Si–H_i(0) has parallel spins that are shared among several atoms, which a hybrid's single determinant may favour too much.", "In the search for starts Ag_Si–H_i(0) had another spin within 0.1 eV, so its spin is undecided.", "In r²SCAN the range of the electron's barrier includes an extension from a point at which two orbitals seem to mix, which tends to be too high.", "In r²SCAN the curves leave out one or more points at or between the minima, from where the energy or slope breaks from their trend, so barriers beyond that are less sure."]}, "run_times": ["HSE06 relaxation and search for lower electronic states in our DFT code, 3 runs (217 atoms): 63 to 94 s each on one H200.", "HSE06 in our DFT code: both charges' relaxations, the points of both curves, and the searches for lower electronic states (217 atoms): 609 s on one H200.", "HSE06 relaxation of the perfect supercell, and band edges in the primitive cell, in our DFT code (216 atoms): 28 s on one H200.", "HSE06 electron–phonon couplings with the band edges in our DFT code (217 atoms): 672 s on one H200.", "DD-r²SCAN in our DFT code: both charges' relaxations, the points of both curves, and the searches for lower electronic states (217 atoms): 831 s on one H200.", "DD-r²SCAN relaxation of the perfect supercell, and band edges in the primitive cell, in our DFT code (216 atoms): 21 s on one H200.", "HISS in our DFT code: both charges' relaxations, the points of both curves, and the searches for lower electronic states (217 atoms): 650 s on one H200.", "HISS relaxation of the perfect supercell, and band edges in the primitive cell, in our DFT code (216 atoms): 29 s on one H200.", "r²SCAN in our DFT code: both charges' relaxations, the points of both curves, and the searches for lower electronic states (217 atoms): 2,708 s on 32 vCPUs (AMD EPYC).", "r²SCAN relaxation of the perfect supercell, and band edges in the primitive cell, in our DFT code (216 atoms): 48 s on 32 vCPUs (AMD EPYC)."]}